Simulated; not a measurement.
{"formula": "TlAg3TiSe4", "space_group": "P-43m", "property": "Bader charges", "method": {"name": "r²SCAN+rVV10, with Bader's analysis of the density", "program": "our DFT code", "known_error": "In our tests on over 100 crystals, our DFT code's and VASP's mean charges of an element differed by 0.01 e in the median, and by about 0.3 e at most, in perchlorates, where our DFT code's match a calculation with all the electrons."}, "notes": ["A Bader charge is not an oxidation state: in a salt it's usually smaller, and in an alloy it also counts how the atoms share the space.", "Our own script averages the atoms' charges, and gives any maximum of the density on a bond between two like atoms of a non-metal or metalloid to those atoms.", "The values leave out spin–orbit coupling.", "The remaining notes are on the crystal's structure and ground state.", "r²SCAN+rVV10 puts Cu's and Ag's filled d levels too high, so such a compound's gap is typically 0.6 to 1.1 eV too narrow, and can close."], "structure": {"cell": {"a": 6.325}, "sites": [["Tl", "1a", 0, 0, 0], ["Ag", "3c", 0, 0.5, 0.5], ["Ti", "1b", 0.5, 0.5, 0.5], ["Se", "4e", 0.2787, 0.2787, 0.2787]], "relaxed_in": "r²SCAN+rVV10", "starting_structure": "a calculated one, made by putting other elements into a structure from the Materials Project or the Crystallography Open Database and relaxing it with the learned potential PET-OMat"}, "values": {"mean_charges_e": {"Tl": 0.64, "Ag": 0.28, "Ti": 1.62, "Se": -0.78}, "mean_basin_volumes_Å3": {"Tl": 35.5, "Ag": 24.7, "Ti": 10.8, "Se": 33.1}}, "ground_state": {"method": "r²SCAN+rVV10", "program": "our DFT code", "energy_above_hull_meV_per_atom": 48, "magnetic_order": "none"}, "run_times": {"this_property": ["Our DFT code, r²SCAN+rVV10 single point with Bader charges (9 atoms, 256 k-points): 31 s on 4 vCPUs (Intel Xeon)."]}}